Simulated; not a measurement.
{"material": "ScZn₁₂ on ZnO(10-10)", "family": "contacts to zinc oxide and gallium oxide", "design": {"semiconductor": "ZnO", "face": "(10-10)", "contact": "ScZn12"}, "name": "ScZn₁₂ on ZnO(10-10)", "semiconductor": "ZnO", "semiconductor_face": "(10-10)", "contact": "ScZn12", "contact_structure": "relaxed from COD 1527690", "contact_space_group": "I4/mmm", "spin": "none, so any magnetic order is left out", "terminating_element": null, "segregated_element": null, "method": "Periodic cells of alternating semiconductor and contact, each with two interfaces and its own orientation of the contact, which takes the strain. The learned potential PET-MAD chose each cell's endings and arrangement. Our DFT code then relaxed all but the semiconductor's middle in r²SCAN (PAW, 480 eV). A barrier joins r²SCAN's Fermi level to the bulk's HSE06 band edges through the electrostatic potential in that middle, with spin–orbit coupling in the valence edge. It and the interface energy are means of the cell's two interfaces. The interface energy is against the bulk semiconductor and the strained contact, whose strain energy is the learned potential's, at the chemical potentials given, which are in the middle of any range that is left free, and against the pure element for any added atoms. That with no reservoir has each cell at the potentials that favour it least, of those that the two crystals allow. A relaxation has settled once its forces are under 0.12 eV/Å and the next step promises under 0.03 eV, or once they are under 0.35 eV/Å and two steps have gained under 0.03 eV.", "check_against_measurements": {"summary": "This method failed its comparison with measurements on such contacts. Against published electron barriers of 28 contacts on ZnO and β-Ga₂O₃, it was 0.57 eV off (root mean square), and 0.28 eV too low on average. The difference between two contacts was 0.75 eV off, which is worse than the 0.25 eV of predicting none, as it makes barriers vary with the metal far more than measured ones do. Compounds and interface energies are unchecked. That comparison came before the search was made to favour stoichiometric faces, and a rerun of most of its cases was still worse than predicting none. The calculated gaps of ZnO and β-Ga₂O₃ are only 2.50 and 4.19 eV, against a measured 3.35 (as quoted in Allen's thesis, University of Canterbury, 2008) and 4.88 (as quoted by Mock et al., Physical Review B 96, 245205, 2017), so hole barriers are probably too low. So these values are this method's, and aren't known to be a real contact's.", "properties": {}}, "notes": ["every interface is clean and at 0 K; the search lets the outer 3 to 4 Å of each crystal mix, which for a reactive metal can take up most or all of the contact, as that may be only 11 Å thick", "the search is short and can miss the lowest arrangement, and the barriers have no image lowering or band bending", "the k-mesh is shifted to leave out the zone's centre, so states at a band's very edge aren't sampled; a negative barrier means that the Fermi level lies in the band, and its size is rough", "VASP supplied the band edges' small steps from the k-mesh to the true extrema, and the spin–orbit shift", "in choosing the cells, any more or less O than a stoichiometric face has was priced at whichever end of the semiconductor's range of chemical potentials favours it least"], "caution": "Some of these results are doubtful; see the notes after them.", "electron_barrier_eV": -0.4, "hole_barrier_eV": 2.9, "hse06_band_gap_eV": 2.5, "interface_energy_J_per_m2": -0.26, "interface_energy_with_no_reservoir_J_per_m2": 0.38, "values_are": "means over the cells", "cells_without_a_result": 0, "barrier_standard_error_eV": 0.27, "barrier_standard_error_is": "from the 0.27 eV by which such a contact's cells usually scatter", "chemical_potentials_against_the_elements_eV": {"Zn": -0.09, "O": -3.18, "Sc": -1.1}, "cells": [{"contact_face": "(110)", "contact_strains_percent": [5.8, 2.7], "area_angstrom2": 67.7, "formula": "O60Sc9Zn109", "electron_barrier_eV": -0.4, "hole_barrier_eV": 2.9, "interface_energy_J_per_m2": -0.26, "rough_electron_barriers_at_the_semiconductors_upper_and_lower_faces_from_the_field_in_its_middle_eV": [-0.3, -0.5], "k_mesh": [6, 2, 1], "largest_force_eV_per_angstrom": 0.071, "relaxation_settled": true, "thickest_mixed_layer_angstrom": 2.5, "contact_atoms": 61, "contact_atoms_over_3.6_angstrom_from_the_semiconductors": 30, "structure_from_the_learned_potential": {"lattice_angstrom": [[0.0, 5.226, 0.0], [-12.955, 0.0, 0.0], [6.159, -0.503, 34.795]], "species": ["Zn", "Zn", "Zn", "Zn", "Zn", "Zn", "Zn", "Zn", "Zn", "Zn", "Zn", "Zn", "Zn", "Zn", "Zn", "Zn", "Zn", "Sc", "Sc", "O", "Sc", "Zn", "O", "Sc", "O", "O", "O", "O", "Zn", "O", "Zn", "Zn", "O", "Zn", "O", "Zn", "Zn", "O", "O", "Zn", "Zn", "O", "O", "O", "O", "O", "Zn", "Zn", "Zn", "Zn", "Zn", "O", "Zn", "O", "Zn", "O", "Zn", "O", "Zn", "O", "Zn", "O", "Zn", "O", "Zn", "O", "Zn", "O", "Zn", "O", "Zn", "O", "Zn", "O", "Zn", "O", "Zn", "O", "Zn", "O", "Zn", "O", "Zn", "O", "Zn", "O", "Zn", "O", "Zn", "O", "Zn", "O", "Zn", "O", "Zn", "O", "Zn", "O", "Zn", "O", "Zn", "O", "Zn", "O", "Zn", "O", "Zn", "O", "Zn", "O", "Zn", "O", "Zn", "O", "Zn", "Zn", "O", "O", "O", "Zn", "Zn", "O", "Zn", "Zn", "Zn", "Zn", "O", "O", "O", "O", "Sc", "O", "O", "O", "O", "Zn", "Zn", "Zn", "Zn", "Sc", "Zn", "Sc", "Zn", "Zn", "Zn", "Zn", "Zn", "Zn", "Zn", "Zn", "Zn", "Zn", "Zn", "Zn", "Zn", "Zn", "Zn", "Zn", "Zn", "Zn", "Zn", "Zn", "Zn", "Zn", "Sc", "Sc", "Zn", "Zn", "Zn", "Zn", "Zn", "Zn", "Zn", "Zn", "Zn", "Zn", "Zn", "Zn"], "cartesian_positions_angstrom": [[-7.482, 2.512, -15.258], [-7.395, -0.007, -15.328], [-0.815, -0.743, -15.185], [-0.883, 1.954, -14.776], [-3.258, 0.345, -15.186], [-5.035, 3.583, -14.692], [-11.312, 1.676, -13.926], [-9.227, 2.916, -12.903], [-11.287, 4.283, -13.641], [-2.62, 3.974, -13.274], [-9.17, 0.342, -13.168], [-6.972, 4.093, -13.088], [-4.767, 0.229, -12.97], [-6.974, 1.512, -12.905], [-0.402, 0.294, -12.809], [-2.627, 1.504, -12.823], [-4.817, 2.733, -12.144], [-0.218, 2.902, -11.946], [-11.346, 0.565, -10.804], [-11.539, 2.584, -10.496], [-8.03, 5.112, -10.45], [-4.836, 0.046, -10.462], [-4.812, 3.276, -10.198], [-1.642, 5.169, -10.332], [-8.127, 3.231, -10.08], [-1.438, 3.169, -10.2], [-9.745, 0.498, -9.529], [-6.473, 0.585, -9.389], [-9.783, 2.583, -9.379], [-12.898, 0.428, -9.372], [-6.428, 2.587, -9.338], [-3.228, 2.595, -9.335], [-3.224, 0.605, -9.326], [-12.926, 2.456, -9.057], [-9.77, 3.178, -7.535], [-9.716, 5.154, -7.497], [-6.473, 5.179, -7.455], [-6.472, 3.204, -7.474], [-3.215, 3.202, -7.48], [-3.26, 5.174, -7.405], [-12.939, 5.141, -7.37], [-12.939, 3.18, -7.34], [-8.122, 0.598, -6.602], [-11.305, 0.58, -6.572], [-1.613, 0.589, -6.555], [-4.87, 0.61, -6.552], [-8.103, 2.586, -6.555], [-4.861, 2.591, -6.522], [-1.664, 2.559, -6.462], [-11.283, 2.546, -6.448], [-4.861, -0.002, -4.64], [-4.855, 3.246, -4.689], [-1.623, -0.001, -4.625], [-1.62, 3.252, -4.665], [-11.331, 0.001, -4.63], [-11.333, 3.254, -4.664], [-8.096, 0.002, -4.664], [-8.103, 3.242, -4.717], [-6.478, 2.62, -3.74], [-6.478, 0.64, -3.74], [-3.239, 2.62, -3.74], [-3.239, 0.64, -3.74], [0.0, 2.62, -3.74], [0.0, 0.64, -3.74], [-9.716, 2.62, -3.74], [-9.716, 0.64, -3.74], [-3.239, 0.008, -1.87], [-3.239, 3.253, -1.87], [0.0, 0.008, -1.87], [0.0, 3.253, -1.87], [-9.716, 0.008, -1.87], [-9.716, 3.253, -1.87], [-6.478, 0.008, -1.87], [-6.478, 3.253, -1.87], [-4.858, 2.62, -0.935], [-4.858, 0.64, -0.935], [-1.619, 2.62, -0.935], [-1.619, 0.64, -0.935], [-11.336, 2.62, -0.935], [-11.336, 0.64, -0.935], [-8.097, 2.62, -0.935], [-8.097, 0.64, -0.935], [-1.619, 0.008, 0.935], [-1.619, 3.253, 0.935], [-11.336, 0.008, 0.935], [-11.336, 3.253, 0.935], [-8.097, 0.008, 0.935], [-8.097, 3.253, 0.935], [-4.858, 0.008, 0.935], [-4.858, 3.253, 0.935], [-3.239, 2.62, 1.87], [-3.239, 0.64, 1.87], [0.0, 2.62, 1.87], [0.0, 0.64, 1.87], [-9.716, 2.62, 1.87], [-9.716, 0.64, 1.87], [-6.478, 2.62, 1.87], [-6.478, 0.64, 1.87], [0.0, 0.008, 3.74], [0.0, 3.253, 3.74], [-9.716, 0.008, 3.74], [-9.716, 3.253, 3.74], [-6.478, 0.008, 3.74], [-6.478, 3.253, 3.74], [-3.239, 0.008, 3.74], [-3.239, 3.253, 3.74], [-1.605, 2.581, 4.631], [-1.637, 0.598, 4.738], [-11.334, 2.621, 4.652], [-11.336, 0.639, 4.696], [-8.111, 2.579, 4.642], [-8.082, 0.592, 4.749], [-4.861, 2.694, 4.662], [-4.855, 0.73, 4.543], [-4.854, 5.196, 6.235], [-11.321, 5.253, 6.558], [-11.335, 3.267, 6.533], [-1.648, 3.175, 6.528], [-8.072, 3.169, 6.536], [-1.667, 5.153, 6.612], [-8.06, 5.152, 6.636], [-4.851, 3.209, 6.667], [-3.174, 2.34, 7.378], [-6.542, 2.334, 7.408], [-9.726, 2.626, 7.441], [-12.948, 2.639, 7.43], [-9.689, 0.646, 7.535], [-0.038, 0.65, 7.496], [-6.3, 0.408, 7.494], [-3.402, 0.401, 7.519], [-4.877, 4.421, 8.75], [-6.473, 3.24, 9.176], [-9.757, 3.43, 9.283], [-3.269, 3.147, 9.225], [-12.949, 3.407, 9.276], [-12.749, 0.276, 9.399], [-10.098, 0.271, 9.482], [-11.332, 2.623, 10.255], [-3.73, 1.408, 10.263], [-8.062, 3.332, 10.324], [-6.071, 1.152, 10.541], [-1.643, 3.377, 10.393], [-1.626, 0.771, 11.376], [-8.217, 0.679, 11.434], [-12.143, 0.664, 11.769], [-5.74, 3.344, 12.198], [-3.654, 4.748, 12.131], [-10.005, 2.005, 12.524], [-10.004, 4.636, 12.56], [-3.416, 2.323, 12.754], [-12.111, 3.312, 12.724], [-5.495, 0.737, 13.278], [-1.3, 4.49, 13.435], [-7.612, 4.516, 13.646], [-7.677, 2.008, 13.664], [-1.028, 1.819, 13.71], [-5.537, 3.091, 14.735], [-11.79, 0.562, 14.453], [-9.921, 3.311, 14.733], [-3.276, 0.563, 14.637], [-2.565, 3.206, 15.303], [-9.199, 0.611, 15.259], [-12.763, 3.406, 15.278], [-6.582, 0.607, 15.743], [-1.248, 0.626, 16.634], [-7.714, 3.224, 16.662], [-11.011, 1.904, 16.566], [-4.463, 4.455, 16.59], [-4.418, 1.804, 16.663], [-10.742, 4.506, 16.973], [-12.977, 3.286, 17.705], [-6.016, 0.255, 18.313], [-2.665, 3.26, 17.885], [-8.507, 0.585, 17.702], [-3.496, 0.57, 18.896], [-9.743, 2.523, 18.807], [-12.121, 0.864, 18.675], [-5.41, 2.823, 18.795]]}, "structure_relaxed_in_r2scan": {"lattice_angstrom": [[0.0, 5.226, 0.0], [-12.955, 0.0, 0.0], [6.148, -0.505, 34.802]], "species": ["Zn", "Zn", "Zn", "Zn", "Zn", "Zn", "Zn", "Zn", "Zn", "Zn", "Zn", "Zn", "Zn", "Zn", "Zn", "Zn", "Zn", "Sc", "Sc", "O", "Sc", "Zn", "O", "Sc", "O", "O", "O", "O", "Zn", "O", "Zn", "Zn", "O", "Zn", "O", "Zn", "Zn", "O", "O", "Zn", "Zn", "O", "O", "O", "O", "O", "Zn", "Zn", "Zn", "Zn", "Zn", "O", "Zn", "O", "Zn", "O", "Zn", "O", "Zn", "O", "Zn", "O", "Zn", "O", "Zn", "O", "Zn", "O", "Zn", "O", "Zn", "O", "Zn", "O", "Zn", "O", "Zn", "O", "Zn", "O", "Zn", "O", "Zn", "O", "Zn", "O", "Zn", "O", "Zn", "O", "Zn", "O", "Zn", "O", "Zn", "O", "Zn", "O", "Zn", "O", "Zn", "O", "Zn", "O", "Zn", "O", "Zn", "O", "Zn", "O", "Zn", "O", "Zn", "O", "Zn", "Zn", "O", "O", "O", "Zn", "Zn", "O", "Zn", "Zn", "Zn", "Zn", "O", "O", "O", "O", "Sc", "O", "O", "O", "O", "Zn", "Zn", "Zn", "Zn", "Sc", "Zn", "Sc", "Zn", "Zn", "Zn", "Zn", "Zn", "Zn", "Zn", "Zn", "Zn", "Zn", "Zn", "Zn", "Zn", "Zn", "Zn", "Zn", "Zn", "Zn", "Zn", "Zn", "Zn", "Zn", "Sc", "Sc", "Zn", "Zn", "Zn", "Zn", "Zn", "Zn", "Zn", "Zn", "Zn", "Zn", "Zn", "Zn"], "cartesian_positions_angstrom": [[-7.456, 2.522, -15.261], [-7.363, -0.012, -15.312], [-0.821, -0.702, -15.216], [-0.841, 1.992, -14.842], [-3.28, 0.361, -15.198], [-5.043, 3.632, -14.689], [-11.289, 1.696, -13.934], [-9.186, 2.928, -12.867], [-11.249, 4.295, -13.625], [-2.59, 3.998, -13.273], [-9.166, 0.363, -13.158], [-6.942, 4.103, -13.065], [-4.75, 0.259, -12.895], [-6.948, 1.536, -12.918], [-0.355, 0.313, -12.852], [-2.586, 1.504, -12.898], [-4.774, 2.782, -12.165], [-0.19, 2.915, -11.93], [-11.361, 0.551, -10.817], [-11.56, 2.609, -10.487], [-8.04, 5.133, -10.481], [-4.862, -0.007, -10.416], [-4.812, 3.226, -10.187], [-1.685, 5.17, -10.41], [-8.133, 3.259, -10.045], [-1.449, 3.168, -10.206], [-9.754, 0.517, -9.527], [-6.485, 0.58, -9.384], [-9.801, 2.585, -9.405], [-12.944, 0.428, -9.395], [-6.445, 2.578, -9.331], [-3.214, 2.576, -9.331], [-3.242, 0.59, -9.334], [-12.948, 2.439, -9.07], [-9.779, 3.182, -7.551], [-9.726, 5.16, -7.531], [-6.479, 5.178, -7.463], [-6.474, 3.206, -7.466], [-3.216, 3.203, -7.479], [-3.262, 5.174, -7.421], [-12.941, 5.142, -7.412], [-12.945, 3.18, -7.353], [-8.132, 0.6, -6.608], [-11.313, 0.583, -6.579], [-1.612, 0.588, -6.562], [-4.872, 0.609, -6.552], [-8.118, 2.59, -6.568], [-4.861, 2.591, -6.526], [-1.66, 2.56, -6.466], [-11.288, 2.552, -6.46], [-4.862, -0.002, -4.65], [-4.855, 3.246, -4.683], [-1.621, 0.001, -4.643], [-1.62, 3.253, -4.658], [-11.33, 0.003, -4.65], [-11.333, 3.254, -4.66], [-8.098, 0.004, -4.682], [-8.105, 3.242, -4.714], [-6.478, 2.62, -3.74], [-6.478, 0.64, -3.74], [-3.239, 2.62, -3.74], [-3.239, 0.64, -3.74], [0.0, 2.62, -3.74], [0.0, 0.64, -3.74], [-9.716, 2.62, -3.74], [-9.716, 0.64, -3.74], [-3.239, 0.008, -1.87], [-3.239, 3.253, -1.87], [0.0, 0.008, -1.87], [0.0, 3.253, -1.87], [-9.716, 0.008, -1.87], [-9.716, 3.253, -1.87], [-6.478, 0.008, -1.87], [-6.478, 3.253, -1.87], [-4.858, 2.62, -0.935], [-4.858, 0.64, -0.935], [-1.619, 2.62, -0.935], [-1.619, 0.64, -0.935], [-11.336, 2.62, -0.935], [-11.336, 0.64, -0.935], [-8.097, 2.62, -0.935], [-8.097, 0.64, -0.935], [-1.619, 0.008, 0.935], [-1.619, 3.253, 0.935], [-11.336, 0.008, 0.935], [-11.336, 3.253, 0.935], [-8.097, 0.008, 0.935], [-8.097, 3.253, 0.935], [-4.858, 0.008, 0.935], [-4.858, 3.253, 0.935], [-3.239, 2.62, 1.87], [-3.239, 0.64, 1.87], [0.0, 2.62, 1.87], [0.0, 0.64, 1.87], [-9.716, 2.62, 1.87], [-9.716, 0.64, 1.87], [-6.478, 2.62, 1.87], [-6.478, 0.64, 1.87], [0.0, 0.008, 3.74], [0.0, 3.253, 3.74], [-9.716, 0.008, 3.74], [-9.716, 3.253, 3.74], [-6.478, 0.008, 3.74], [-6.478, 3.253, 3.74], [-3.239, 0.008, 3.74], [-3.239, 3.253, 3.74], [-1.606, 2.579, 4.641], [-1.637, 0.597, 4.738], [-11.333, 2.62, 4.664], [-11.336, 0.638, 4.698], [-8.111, 2.578, 4.654], [-8.082, 0.592, 4.748], [-4.861, 2.689, 4.667], [-4.856, 0.728, 4.539], [-4.852, 5.194, 6.239], [-11.322, 5.254, 6.574], [-11.33, 3.267, 6.537], [-1.649, 3.173, 6.528], [-8.077, 3.165, 6.542], [-1.677, 5.151, 6.626], [-8.058, 5.145, 6.651], [-4.86, 3.212, 6.65], [-3.189, 2.353, 7.383], [-6.536, 2.341, 7.421], [-9.725, 2.62, 7.466], [-12.948, 2.633, 7.437], [-9.685, 0.641, 7.542], [-0.043, 0.648, 7.491], [-6.299, 0.413, 7.492], [-3.412, 0.414, 7.519], [-4.895, 4.461, 8.782], [-6.487, 3.256, 9.165], [-9.75, 3.422, 9.302], [-3.282, 3.161, 9.208], [-12.946, 3.403, 9.265], [-12.774, 0.269, 9.414], [-10.098, 0.231, 9.494], [-11.338, 2.558, 10.242], [-3.733, 1.444, 10.272], [-8.053, 3.349, 10.364], [-6.073, 1.208, 10.582], [-1.644, 3.386, 10.378], [-1.616, 0.769, 11.33], [-8.234, 0.686, 11.435], [-12.126, 0.636, 11.806], [-5.709, 3.359, 12.225], [-3.617, 4.754, 12.144], [-10.006, 2.007, 12.539], [-10.007, 4.648, 12.606], [-3.424, 2.316, 12.756], [-12.11, 3.302, 12.669], [-5.49, 0.729, 13.251], [-1.266, 4.507, 13.421], [-7.59, 4.512, 13.641], [-7.656, 2.007, 13.661], [-1.044, 1.85, 13.649], [-5.51, 3.06, 14.732], [-11.789, 0.673, 14.482], [-9.877, 3.283, 14.732], [-3.272, 0.545, 14.634], [-2.561, 3.201, 15.299], [-9.19, 0.589, 15.219], [-12.704, 3.396, 15.23], [-6.569, 0.605, 15.712], [-1.252, 0.606, 16.615], [-7.756, 3.234, 16.714], [-10.906, 1.931, 16.632], [-4.457, 4.433, 16.627], [-4.409, 1.782, 16.67], [-10.795, 4.53, 16.922], [-12.997, 3.268, 17.678], [-6.028, 0.283, 18.292], [-2.689, 3.236, 17.921], [-8.558, 0.6, 17.688], [-3.481, 0.584, 18.9], [-9.753, 2.547, 18.872], [-12.135, 0.884, 18.646], [-5.446, 2.853, 18.777]]}}], "notes_on_the_results": {"notes": ["in cell 1 one or more of the contact's atoms have at least four O neighbours, as in their oxide, which the mixed layer's thickness can miss; the barrier is that of this reacted interface", "at electron barriers under 0.37 eV the Fermi level is inside r²SCAN's own conduction band, whose electrons may hold the barrier up", "in its cell the two crystals have mixed, so the interface isn't abrupt: the barrier there is that of the mixed layer found, and not of the contact's own crystal and face, and the interface energy includes the heat of that reaction, as far as this thin cell and short search let it go", "the search could add or remove atoms at the chemical potentials given, as if from a reservoir, and the interface energy includes what that gained; had the two crystals been their only source, with pure elements left over, the same cells would give 0.38 J/m², or less if those elements reacted in turn"]}, "run_times": ["structure search with the learned potential PET-MAD (178 atoms): 1,065 s on 16 vCPUs (AMD EPYC).", "r²SCAN relaxation in our DFT code (178 atoms): 320 s on 16 vCPUs (AMD EPYC).", "r²SCAN single point in our DFT code (178 atoms): 1,268 s on 16 vCPUs (Intel Xeon)."]}